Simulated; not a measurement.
{"formula": "Fr3AuSe2", "space_group": "R-3c", "property": "electric field gradients and quadrupole couplings", "method": {"name": "r²SCAN+rVV10", "program": "dft", "known_error": "These runs use's own PAW data, which differ from the ground state's."}, "notes": ["The gradients are for atoms at rest. Vzz is the tensor's principal value of largest size. A coupling is the size of eQVzz/h, for the isotope's tabulated quadrupole moment Q (Stone, IAEA, INDC(NDS)-0833, 2021).", "Spin–orbit coupling is left out, which can move the gradients at and beside Au. In our tests it moved some heavy elements' by next to nothing, and Bi's in Bi₂Se₃ by over half.", "We haven't compared a gradient at Fr with measurement, so the known error doesn't cover it.", "The remaining notes are on the crystal's structure and ground state.", "Nearly all the compounds of Fr from which the hull is built are copies of like elements' compounds, so a missing competing phase is likelier than usual.", "The gap in r²SCAN+rVV10 is typically 20 to 30% too narrow, by our tests."], "caution": "Some of these results are doubtful; see the notes after them.", "values": {"sites": {"Fr": {"Vzz_1e21_V_per_m2": 13.4, "asymmetry": 0.81}, "Au": {"Vzz_1e21_V_per_m2": -53.4, "asymmetry": 0.0, "Vzz_axis": "along c (towards a neighbouring Se)", "isotope": "197Au", "quadrupole_coupling_size_MHz": 706, "highest_NQR_line_MHz": 353}, "Se": {"Vzz_1e21_V_per_m2": 22.9, "asymmetry": 0.0}}}, "structure": {"cell": {"a": 9.914, "c": 19.077}, "sites": [["Fr", "18e", 0.2886, 0, 0.25], ["Au", "6b", 0, 0, 0], ["Se", "12c", 0, 0, 0.1275]], "relaxed_in": "r²SCAN+rVV10", "starting_structure": "a guess, made by putting other elements into another crystal's structure, with its cell estimated from like compounds, by learned potentials and a fit to DFT's volumes"}, "ground_state": {"method": "r²SCAN+rVV10", "program": "dft", "energy_above_hull_meV_per_atom": 0, "magnetic_order": "none"}, "notes_on_the_results": {"notes": ["By Löwdin's projections in the DFT code, Au's d orbitals hold 9.73 electrons, and dxy + dx²−y² − (dxz + dyz)/2 − dz² is +0.23, with z along the axis of Vzz. These counts move charge from anions to cations, so they compare only between sites with like neighbours, and to about 0.03 electron. A positive imbalance makes Vzz more positive, but uneven p orbitals, which aren't counted, often outweigh it.", "The gradient at Au is less sure than the known error says. Those of linear gold(I) were 11 to 38% too small, and those of square-planar gold(III) up to 1.9 mm/s off, most of all where the measured one is near zero.", "Where the asymmetry is near 1, Vzz's sign and axis say little."]}, "run_times": {"this_property": ["r²SCAN+rVV10 single point with electric field gradients (12 atoms, 80 k-points): 11 s on 4 vCPUs (Intel Xeon).", "r²SCAN+rVV10 single point (12 atoms, 80 k-points): 1.7 min on 4 vCPUs (Intel Xeon).", "Together these used 7.5 vCPU-minutes."]}}